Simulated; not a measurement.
{"title": "Zn in place of In, by its depth in InP(110)", "sort": "surface segregation", "process": "epitaxy on InP from the vapour, or its doping, pretreatment or contamination", "equation": "Zn (deep) + In (shallow) → Zn (shallow) + In (deep)", "surface": "InP(110): unreconstructed, and the face of cleavage rather than the usual one of growth. It is clean.", "series": [{"series": "surface segregation, as the face changes (dopant: Zn; its sublattice: cation sites; crystal: InP; cover: none)", "what_changes": "the face", "here": "(110)"}, {"series": "surface segregation, as the dopant changes (its sublattice: cation sites; crystal: InP; face: (110); cover: none)", "what_changes": "the dopant", "here": "Zn"}, {"series": "surface segregation, as the crystal changes (dopant: Zn; its sublattice: cation sites; face: (110); cover: none)", "what_changes": "the crystal", "here": "InP"}], "method": {"slab": "The slab has 9 atomic layers, and was built at the bulk's r²SCAN+rVV10 lattice constants. Its lowest layer is held, as is the underside's ending of H. The top's reconstruction and cover were chosen, and weren't tested against others. The dopant was relaxed from the lattice's sites. No other form, such as an interstitial, was searched for. For this record DFT relaxed all but the 24 held atoms of the slab's 120 (In₅₃ZnP₅₄H₁₂), in a periodic cell of 12.49 by 11.77 Å at 90° (1.47 nm²) that is 30 Å high.", "dft": "Plane-wave PAW DFT in our DFT code, with a cutoff of 510 eV (around which the plane waves fade out), a 2×2 mesh of k-points shifted from Γ by 0.5 and 0.5 of a step, Gaussian smearing of 0.02 eV and a dipole correction. Structures were converged on r²SCAN+rVV10's own forces, to 0.03 eV/Å unless a doubt says otherwise, by our optimiser, in which a learned potential only chooses the next point. Each energy is then a single point with a search for lower electronic states, magnetic ones included. The values in HSE06-D3(BJ), rev-vdW-DF2 and RPBE are such single points on r²SCAN+rVV10's structures, and not those methods' own minima or saddles. RPBE has no dispersion term, so can put a state that dispersion binds, as it does a large adsorbed molecule, far too high.", "search": "Each slab was relaxed by DFT from the built lattice, with no search for rebuilt forms, so a lower form may exist."}, "known_errors": ["This sort of step missed our check against measurements. Against 6 measured segregation enthalpies on Si(001) and Ge(001), r²SCAN+rVV10 was off by 0.29 eV on average (53% of their mean size), and too low in 4. On the same structures the error was 0.30 eV (53%) in HSE06-D3(BJ), 0.26 eV (47%) in rev-vdW-DF2, 0.28 eV (51%) in RPBE. Of 9 differences over 0.3 eV between those cases, r²SCAN+rVV10 had the right sign in 8, and was off by 0.39 eV (72%) on average. The references are all one laboratory's, from growth that may not have reached equilibrium, and no compound was checked.", "On our structures, mostly of non-metals, VASP's single points repeated 133 of r²SCAN+rVV10's barriers to 0.008 eV on average (1% of their mean size), and 159 reaction energies to 0.012 eV (1%). A finer k-mesh moved such values by under 0.01 eV on average (under 1%), and by 0.17 eV at most.", "Segregation energies can depend more on the k-mesh than that average, where the dopant gives a carrier. A dopant can also give its carrier to the surface's own states, and its energy then needn't have levelled off by the deep reference's layer.", "Energies are electronic ones, extrapolated to no smearing, with no zero-point, thermal or entropy terms and no spin–orbit coupling. They hold for this slab and coverage, and the slab's size wasn't varied for this case."], "doubts": ["Some of these results are doubtful; see the notes after them."], "values": [{"quantity": "segregation energy to the top atomic layer", "definition": "The neutral slab's energy with the Zn atom there, less that with it in the sixth atomic layer, so it's negative where the shallower site is favoured. There is one Zn atom to 147 Å² of the face, so neither state is the dilute bulk's. A state whose carrier was spread out was also relaxed from the structure and moments of one in which it's trapped.", "eV": {"r²SCAN+rVV10": -0.23, "HSE06-D3(BJ)": -0.47, "rev-vdW-DF2": -0.01, "RPBE": -0.06}, "agreement": "The slab's 3 methods with dispersion agree on the sign, and span 0.46 eV, or 200% of r²SCAN+rVV10's value. RPBE, without dispersion, has the same sign as r²SCAN+rVV10."}, {"quantity": "segregation energy to the second atomic layer", "definition": "As for the value before, at this site.", "eV": {"r²SCAN+rVV10": -0.01, "HSE06-D3(BJ)": -0.25, "rev-vdW-DF2": 0.18, "RPBE": 0.18}, "agreement": "The slab's 3 methods with dispersion disagree on the sign, and span 0.43 eV."}, {"quantity": "segregation energy to the third atomic layer", "definition": "As for the value before, at this site.", "eV": {"r²SCAN+rVV10": -0.03, "HSE06-D3(BJ)": -0.05, "rev-vdW-DF2": 0.0, "RPBE": 0.01}, "agreement": "The slab's 3 methods with dispersion span 0.05 eV."}, {"quantity": "segregation energy to the fourth atomic layer", "definition": "As for the value before, at this site.", "eV": {"r²SCAN+rVV10": -0.02, "HSE06-D3(BJ)": -0.03, "rev-vdW-DF2": -0.01, "RPBE": 0.0}, "agreement": "The slab's 3 methods with dispersion agree on the sign, and span 0.02 eV."}], "notes": ["HSE06-D3(BJ)'s values are less sure, since the program warned of the state “Zn in the third atomic layer”, the state “Zn in the fourth atomic layer” and the state “Zn in the sixth atomic layer” (gap may close)."], "states": {"about": "All of these are r²SCAN+rVV10's, unless a key names another method. An atom's number is its place in the cell, and a bonded neighbour is any atom within about 1.3 times the sum of the covalent radii, which at a saddle can be a mere contact. Atoms' moments are Hirshfeld's. A slab's gap and edges are those of the whole thin slab at its k-points, surface states and underside included, so they aren't the material's own. Those points omit Γ, so they can overstate even the slab's gap, and serve only to compare states. The dipole is the whole cell's, and is positive where its positive end is on top.", "each": [{"state": "Zn in the top atomic layer", "formula": "In₅₃ZnP₅₄H₁₂", "forms_relaxed_by_dft": 1, "bonded_neighbours_Å": {"Zn8": "P4 2.28, P20 2.32, P5 2.40"}, "bader_charges_e": {"Zn8": 0.62}, "moments_muB": {"cell": 1.0, "P5": 0.67}, "gap_eV": {"r²SCAN+rVV10": 0.7, "HSE06-D3(BJ)": 1.12}, "band_edges_from_the_vacuum_eV": {"r²SCAN+rVV10": {"highest_filled": -5.51, "lowest_empty": -4.81}, "HSE06-D3(BJ)": {"highest_filled": -5.69, "lowest_empty": -4.57}}, "dipole_e_Å": -0.01, "positions_Å": "P4 2.14 4.20 24.31; P5 6.10 4.59 23.90; Zn8 3.89 5.47 23.56; P20 4.16 7.20 22.04"}, {"state": "Zn in the second atomic layer", "formula": "In₅₃ZnP₅₄H₁₂", "forms_relaxed_by_dft": 1, "bonded_neighbours_Å": {"Zn16": "P14 2.37, P13 2.37, P4 2.38, P28 2.41"}, "bader_charges_e": {"Zn16": 0.67}, "moments_muB": {"cell": 1.0, "P4": 0.65}, "gap_eV": {"r²SCAN+rVV10": 0.53, "HSE06-D3(BJ)": 0.93}, "band_edges_from_the_vacuum_eV": {"r²SCAN+rVV10": {"highest_filled": -5.38, "lowest_empty": -4.85}, "HSE06-D3(BJ)": {"highest_filled": -5.54, "lowest_empty": -4.61}}, "dipole_e_Å": 0.1, "positions_Å": "P4 2.08 4.32 23.73; P13 0.11 1.46 21.95; P14 4.05 1.46 21.95; Zn16 2.08 2.77 21.92; P28 2.08 4.25 20.01"}, {"state": "Zn in the third atomic layer", "formula": "In₅₃ZnP₅₄H₁₂", "forms_relaxed_by_dft": 2, "bonded_neighbours_Å": {"Zn32": "P44 2.38, P20 2.40, P29 2.40, P28 2.40"}, "bader_charges_e": {"Zn32": 0.68}, "moments_muB": {"cell": 0.83}, "gap_eV": {"r²SCAN+rVV10": 0.04, "HSE06-D3(BJ)": 0.11}, "band_edges_from_the_vacuum_eV": {"HSE06-D3(BJ)": {"highest_filled": -5.73, "lowest_empty": -5.63}}, "dipole_e_Å": -0.11, "positions_Å": "P20 4.16 7.26 21.78; P28 2.20 4.43 19.91; P29 6.13 4.43 19.91; Zn32 4.16 5.81 19.86; P44 4.16 7.20 17.92"}, {"state": "Zn in the fourth atomic layer", "formula": "In₅₃ZnP₅₄H₁₂", "forms_relaxed_by_dft": 2, "bonded_neighbours_Å": {"Zn40": "P28 2.38, P38 2.40, P37 2.40, P52 2.40"}, "bader_charges_e": {"Zn40": 0.69}, "moments_muB": {"cell": 0.57}, "gap_eV": {"r²SCAN+rVV10": 0.02, "HSE06-D3(BJ)": 0.09}, "dipole_e_Å": -0.05, "positions_Å": "P28 2.08 4.25 19.78; P37 0.12 1.50 17.79; P38 4.04 1.50 17.79; Zn40 2.08 2.88 17.83; P52 2.08 4.24 15.85"}, {"state": "Zn in the sixth atomic layer", "formula": "In₅₃ZnP₅₄H₁₂", "forms_relaxed_by_dft": 2, "bonded_neighbours_Å": {"Zn64": "P52 2.39, P62 2.40, P76 2.40, P61 2.40"}, "bader_charges_e": {"Zn64": 0.69}, "moments_muB": {"cell": 0.42}, "gap_eV": {"r²SCAN+rVV10": 0.01, "HSE06-D3(BJ)": 0.09}, "dipole_e_Å": 0.08, "positions_Å": "P52 2.08 4.25 15.59; P61 0.12 1.49 13.65; P62 4.04 1.49 13.65; Zn64 2.08 2.87 13.63; P76 2.08 4.23 11.66"}]}, "notes_on_the_results": {"doubts": ["In the deep reference the dopant's carrier is spread out, while with the dopant in some shallower sites it's trapped on one other atom. Those values include that trapping, which a hybrid tends to favour."]}, "run_times": ["r²SCAN+rVV10 relaxation in our DFT code, with the learned potential PET-MAD choosing the steps, 8 runs (120 atoms): 617 to 1,726 s each on 16 vCPUs (AMD EPYC, AMD EPYC 9755, Intel Xeon, Intel Xeon 6975P-C).", "r²SCAN+rVV10 single point in our DFT code, with a search for lower electronic states, 8 runs (120 atoms): 316 to 874 s each on 16 vCPUs (AMD EPYC, Intel Xeon).", "rev-vdW-DF2 single point in our DFT code, with a search for lower electronic states, 5 runs (120 atoms): 147 to 332 s each on 16 vCPUs (AMD EPYC, Intel Xeon).", "RPBE single point in our DFT code, with a search for lower electronic states, 5 runs (120 atoms): 163 to 588 s each on 16 vCPUs (AMD EPYC, Intel Xeon).", "HSE06-D3(BJ) single point in our DFT code, with a search for lower electronic states, 5 runs (120 atoms): 504 to 1,276 s each on 32 vCPUs (AMD EPYC, AMD EPYC 9755, Intel Xeon)."]}